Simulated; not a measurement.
{"formula": "Er2HfS5", "space_group": "Pnma", "property": "dielectric response", "method": {"name": "r²SCAN perturbation theory, at 0 K", "program": "our DFT code", "known_error": "In our tests against measurements, in r²SCAN, electronic permittivities over 5, in transition metals' compounds, were typically 16% too high (12 crystals), and static ones under 20 in those compounds were 13% off (10, mostly measured at room temperature), but no tested crystal had 4f in the core without being an oxide."}, "notes": ["The indices and the reflectance, at normal incidence, hold well below the gap and above the vibrations, and the polarisability is by Clausius and Mossotti's relation. A single permittivity is a mean over directions, and the single index and the reflectance follow from the mean electronic permittivity. The principal indices are listed lowest first, and the birefringence is their spread.", "Tensors have x along a and y in the plane of a and b, and a Born tensor is that of the atom at its site's listed position, with a row for each direction of the field. An element's sites are numbered in the structure's order.", "The listed frequencies are harmonic, at Γ and transverse, with each degenerate set given once. Stability away from Γ wasn't calculated.", "The values leave out spin–orbit coupling.", "The remaining notes are on the crystal's structure and ground state.", "Er is calculated as trivalent, with its 4f electrons held in the core, so their moment and levels are left out. Its PAW file is pslibrary's, regenerated with an added f projector that was set by agreement with VASP.", "The gap in r²SCAN is typically 20 to 30% too narrow, by our tests.", "The ground state's values with spin–orbit coupling are our DFT code's without it, plus the changes that VASP finds in r²SCAN, since our DFT code can't add it with our PAW files that hold 4f electrons in the core."], "structure": {"cell": {"a": 11.498, "b": 7.657, "c": 7.207}, "sites": [["Er", "8d", 0.1793, 0.003, 0.0191], ["Hf", "4c", 0.4951, 0.25, 0.0757], ["S", "4c", 0.2078, 0.25, 0.3081], ["S", "4c", 0.3193, 0.25, 0.8299], ["S", "4c", 0.497, 0.25, 0.4485], ["S", "8d", 0.0956, 0.036, 0.6598]], "relaxed_in": "r²SCAN", "starting_structure": "a calculated one from the Materials Project"}, "values": {"static_permittivity": 18.0, "electronic_permittivity": 8.0, "ionic_permittivity": 9.98, "refractive_index": 2.83, "principal_refractive_indices": [2.81, 2.818, 2.856], "birefringence": 0.046, "reflectance_below_the_gap": 0.228, "electronic_polarisability_Å3_per_formula_unit": 26.5, "static_permittivity_tensor": [[18.0, 0, 0], [0, 19.1, 0], [0, 0, 16.8]], "electronic_permittivity_tensor": [[7.94, 0, 0], [0, 8.16, 0], [0, 0, 7.9]], "born_charges_e": [{"site": "Er", "mean": 3.89, "tensor": [[3.93, -0.16, 0.18], [0.1, 3.85, 0.23], [0.04, 0.29, 3.88]]}, {"site": "Hf", "mean": 4.67, "tensor": [[4.59, 0, 0.17], [0, 5.44, 0], [0.45, 0, 3.97]]}, {"site": "S1", "mean": -2.52, "tensor": [[-2.55, 0, -0.22], [0, -2.63, 0], [0.18, 0, -2.37]]}, {"site": "S2", "mean": -2.55, "tensor": [[-2.25, 0, -0.15], [0, -2.62, 0], [-0.16, 0, -2.77]]}, {"site": "S3", "mean": -2.5, "tensor": [[-2.85, 0, 0.02], [0, -2.5, 0], [0.06, 0, -2.15]]}, {"site": "S4", "mean": -2.43, "tensor": [[-2.39, -0.02, -0.43], [-0.11, -2.69, 0.42], [-0.34, 0.26, -2.22]]}], "infrared_active_frequencies_cm-1": [74, 77, 78, 85, 104, 109, 112, 119, 126, 127, 154, 178, 179, 193, 202, 207, 214, 217, 226, 228, 235, 245, 246, 258, 270, 272, 295, 296, 304, 308, 312, 341, 344, 364, 373], "permittivity_that_each_adds": [0.24, 0.02, 0.11, 0.0, 0.15, 0.04, 0.13, 0.19, 0.18, 0.09, 0.03, 0.59, 0.91, 1.36, 2.5, 1.86, 0.22, 0.01, 0.01, 0.01, 0.49, 0.07, 0.19, 0.11, 0.01, 0.0, 0.0, 0.02, 0.12, 0.0, 0.25, 0.0, 0.04, 0.0, 0.01], "other_optical_frequencies_cm-1": [59, 63, 65, 67, 71, 74, 80, 81, 85, 90, 91, 94, 96, 100, 103, 106, 108, 123, 123, 123, 138, 146, 161, 173, 181, 184, 194, 199, 201, 204, 208, 210, 212, 222, 232, 232, 241, 247, 248, 256, 260, 264, 273, 276, 282, 287, 305, 311, 313, 317, 321, 322, 329, 332, 332, 349, 356, 364], "highest_polar_longitudinal_frequency_cm-1": 374}, "ground_state": {"method": "r²SCAN", "program": "our DFT code", "energy_above_hull_meV_per_atom": 25, "magnetic_order_without_4f_moments": "none"}, "notes_on_the_results": {"notes": ["Of the 9.98 that the ions add to the mean permittivity, 2.50 comes from the vibration at 202 cm⁻¹ (kinetic energy 84% S), 1.86 from that at 207 cm⁻¹ (86% S) and 1.36 from that at 193 cm⁻¹ (85% S). The lowest vibration that adds 0.1 or more is at 74 cm⁻¹ (69% Er and 27% Hf), and adds 0.24. The polar vibrations' mean frequency, weighted by what each adds and taken over inverse squares, is 172 cm⁻¹.", "The lowest optical vibration's kinetic energy is 87% Er and 10% S, and the highest one's 100% S.", "The structure's symmetry forbids piezoelectricity."]}, "run_times": {"this_property": ["Our DFT code, r²SCAN DFPT Γ-point phonons, permittivity and Born charges with their ground state (32 atoms, 24 k-points, 144-point k-mesh for the field's response in a reduced basis): 31 min on 16 vCPUs (AMD EPYC)."]}}